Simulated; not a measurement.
{"formula": "Ag6ZnF12", "space_group": "R-3", "property": "magnetocrystalline anisotropy and orbital moments", "method": {"name": "r²SCAN with spin–orbit coupling, by second variation with a local stand-in for r²SCAN's exchange–correlation kernel in the spins' response", "program": "dft", "known_error": "On 20 ferromagnetic metals in our tests, given their measured structures and orders, it had the measured easy direction for 15 and the anisotropy constant within a factor of two for 10, but another order can reverse its sign."}, "notes": ["These values belong to the calculated collinear order, which may well not be the real one, and another order would have others.", "The finest k-mesh has 1,280 points, with 151 empty bands and a smearing of 0.1 eV.", "An element's sites are numbered as they come in the structure.", "The remaining notes are on the crystal's structure and ground state.", "Without a U, r²SCAN can turn an insulating oxide or halide with moments into a metal.", "r²SCAN can give a metal moments that are too large, or that the real one lacks, and can choose the wrong order."], "values": {"anisotropy_constant_MJ_per_m3": null}, "structure": {"cell": {"a": 10.129, "c": 9.11}, "sites": [["Ag", "18f", 0.0535, 0.2564, 0.6562], ["Zn", "3a", 0, 0, 0], ["F", "18f", 0.0196, 0.2379, 0.4088], ["F", "18f", 0.0432, 0.1853, 0.8817]], "relaxed_in": "r²SCAN", "starting_structure": "a calculated one from the Alexandria database"}, "ground_state": {"method": "r²SCAN", "program": "dft", "energy_above_hull_meV_per_atom": 18, "magnetic_order": "ferromagnetic"}, "notes_on_the_results": {"notes": ["None of the figures below is given as a value, since it is an oxide or a halide that comes out as a metal, which is often false and then spoils the anisotropy.", "Spin–orbit coupling is added to the collinear state by second variation. In r²SCAN the spin moments within atomic spheres are Ag 0.41, Zn 0.04, F1 0.16, F2 0.08 μB. The net spin moment gives μ₀M = 0.17 T.", "The easy axis comes out as c. Spins at right angles to it, along a, cost 0.54 meV per magnetic atom more, so K = 1.92 MJ/m³, to within about 0.03 from the k-points and their smearing.", "Orbital moments within atomic spheres, in second variation, with the spins along c and then along a, and positive where parallel to the atom's spin: Ag 0.062 and 0.103; Zn 0.004 and 0.004; F1 −0.006 and −0.007; F2 0.000 and −0.004 μB."]}, "run_times": {"this_property": ["r²SCAN single point with force-theorem magnetic anisotropy, 2 runs (19 atoms, 160 k-points, spin-polarised): 61 s and 4.0 min (1,280-point k-mesh for the non-self-consistent bands) on 16 vCPUs (AMD EPYC).", "pymatgen, Ewald sums of magnetic dipoles: 1 s on 4 vCPUs (AMD EPYC).", "Together these used 80 vCPU-minutes."]}}